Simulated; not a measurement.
{"formula": "Sr2Hf3O8", "space_group": "C2/m", "property": "dielectric response", "method": {"name": "r²SCAN perturbation theory, at 0 K", "program": "dft", "known_error": "In our tests against measurements, in r²SCAN, electronic permittivities under 5, in transition metals' compounds, were typically 10% off (4 crystals), and static ones under 20 were 4% off (85, mostly measured at room temperature)."}, "notes": ["The indices and the reflectance, at normal incidence, hold well below the gap and above the vibrations, and the polarisability is by Clausius and Mossotti's relation. A single permittivity is a mean over directions, and the single index and the reflectance follow from the mean electronic permittivity. The principal indices are listed lowest first, and the birefringence is their spread.", "Tensors have x along a and y in the plane of a and b, and a Born tensor is that of the atom at its site's listed position, with a row for each direction of the field. An element's sites are numbered in the structure's order.", "The listed frequencies are harmonic, at Γ and transverse, with each degenerate set given once. Stability away from Γ wasn't calculated.", "The values leave out spin–orbit coupling.", "The remaining notes are on the crystal's structure and ground state.", "The gap in r²SCAN is typically 20 to 30% too narrow, by our tests."], "values": {"static_permittivity": 14.2, "electronic_permittivity": 3.53, "ionic_permittivity": 10.7, "refractive_index": 1.88, "principal_refractive_indices": [1.775, 1.918, 1.943], "birefringence": 0.168, "reflectance_below_the_gap": 0.093, "electronic_polarisability_Å3_per_formula_unit": 21.5, "static_permittivity_tensor": [[10.6, 0, -2.4], [0, 17.6, 0], [-2.4, 0, 14.4]], "electronic_permittivity_tensor": [[3.19, 0, -0.14], [0, 3.77, 0], [-0.14, 0, 3.64]], "born_charges_e": [{"site": "Sr", "mean": 2.56, "tensor": [[3.02, 0, 0.27], [0, 2.26, 0], [0.36, 0, 2.38]]}, {"site": "Hf1", "mean": 4.8, "tensor": [[4.18, 0, -1.59], [0, 4.54, 0], [-2.0, 0, 5.68]]}, {"site": "Hf2", "mean": 4.56, "tensor": [[2.88, 0, -0.19], [0, 5.99, 0], [-0.1, 0, 4.81]]}, {"site": "O1", "mean": -2.45, "tensor": [[-1.74, 0, 0.13], [0, -2.68, 0], [0.17, 0, -2.92]]}, {"site": "O2", "mean": -2.31, "tensor": [[-2.17, 0, 0.44], [0, -3.4, 0], [0.43, 0, -1.35]]}, {"site": "O3", "mean": -2.38, "tensor": [[-2.03, -0.55, 0.08], [-0.61, -2.22, 0.36], [0.08, 0.37, -2.88]]}], "infrared_active_frequencies_cm-1": [101, 113, 135, 159, 169, 220, 272, 279, 290, 302, 332, 434, 446, 462, 481, 514, 560, 632], "permittivity_that_each_adds": [0.0, 0.21, 0.01, 0.6, 1.28, 0.92, 1.96, 2.99, 0.48, 0.41, 0.26, 0.91, 0.32, 0.06, 0.0, 0.18, 0.07, 0.02], "other_optical_frequencies_cm-1": [89, 133, 140, 144, 185, 226, 242, 249, 359, 368, 423, 436, 464, 503, 529, 554, 649, 662], "highest_polar_longitudinal_frequency_cm-1": 659}, "structure": {"cell": {"a": 11.859, "b": 6.515, "c": 5.451, "beta": 110.71}, "sites": [["Sr", "4i", 0.2798, 0, 0.8409], ["Hf", "2a", 0, 0, 0], ["Hf", "4h", 0, 0.2629, 0.5], ["O", "4i", 0.0961, 0, 0.4071], ["O", "4i", 0.3969, 0, 0.5445], ["O", "8j", 0.1027, 0.2169, 0.8912]], "relaxed_in": "r²SCAN", "starting_structure": "a calculated one from the Alexandria database"}, "ground_state": {"method": "r²SCAN", "program": "dft", "energy_above_hull_meV_per_atom": 69, "magnetic_order": "none"}, "notes_on_the_results": {"notes": ["Of the 10.7 that the ions add to the mean permittivity, 2.99 comes from the vibration at 279 cm⁻¹ (kinetic energy 87% O and 13% Hf), 1.96 from that at 272 cm⁻¹ (79% O and 20% Hf) and 1.27 from that at 169 cm⁻¹ (73% Sr, 15% O and 12% Hf). The lowest vibration that adds 0.1 or more is at 113 cm⁻¹ (56% Hf and 41% Sr), and adds 0.21. The polar vibrations' mean frequency, weighted by what each adds and taken over inverse squares, is 237 cm⁻¹.", "The lowest optical vibration's kinetic energy is 83% Hf and 14% Sr, and the highest one's 100% O.", "The structure's symmetry forbids piezoelectricity."]}, "run_times": {"this_property": ["r²SCAN DFPT Γ-point phonons, permittivity and Born charges with their ground state (13 atoms, 48 k-points, further k-points of its own for the field's response): 5 s on one H100 GPU."]}}